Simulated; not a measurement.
{"formula": "P4S3", "space_group": "Pnma", "property": "relaxed structure and ground state", "method": {"name": "OFR2", "program": "VASP 6.6.1", "in_general": "The crystal is relaxed with density functional theory in VASP, a plane-wave PAW code, using OFR2, a meta-GGA functional that takes the density's Laplacian in place of the orbitals' kinetic energy, with spin. DFT starts from a learned potential's guess (PET-MAD or PET-OMat) where that lies near the starting structure, and from the starting structure too where the guess goes far. A few collinear magnetic orders are tried wherever a moment survives, and the relaxation keeps the starting symmetry unless such an order lowers it. All this is at 0 K, for perfectly ordered crystals, without zero-point energy, spin–orbit coupling, a Hubbard U or long-range dispersion forces. VASP gives the energies, forces and stresses, and our own optimiser moves the atoms and the cell, with the stress corrected for the finite cutoff. In our tests 14 of 17 magnets with up to four atoms gave a result, for 4 to 38 core-hours each, and most larger ones hadn't after three hours on 16 CPUs. Its stress missed its energy's slope by enough to move the volumes of elemental H, Mn and Fe by 4 to 5%, and its forces on Zr were noisy by up to 0.08 eV/Å. Two elements that it doesn't take here converged in it to energies that seem too low by over 0.1 eV per atom, and a compound could do the same.", "caveats": ["In our tests this functional took one or more elements, which it isn't run on, to energies that seem too low by over 0.1 eV per atom. A compound could do the same."]}, "values": {"volume_Å3_per_atom": 24.96, "density_g_per_cm3": 2.09, "formation_energy_eV_per_atom": -0.142, "band_gap_eV": 2.5, "least_direct_gap_eV": 2.51, "magnetic_order": "none"}, "structure": {"cell": {"a": 10.454, "b": 9.604, "c": 13.921}, "sites": [["P", "4c", 0.021, 0.25, 0.0063], ["P", "4c", 0.0763, 0.25, 0.2404], ["P", "4c", 0.2116, 0.25, 0.6808], ["P", "4c", 0.4654, 0.25, 0.9694], ["P", "8d", 0.0459, 0.1331, 0.7456], ["P", "8d", 0.2325, 0.1326, 0.1635], ["S", "4c", 0.168, 0.25, 0.5331], ["S", "4c", 0.4254, 0.25, 0.3592], ["S", "8d", 0.0678, 0.5816, 0.3736], ["S", "8d", 0.1492, 0.0824, 0.0306]], "relaxed_in": "OFR2", "starting_structure": "a calculated one from the Materials Project", "before_relaxation": {"space_group": "Pnma", "cell": {"a": 10.702, "b": 9.864, "c": 14.258}, "sites": [["P", "4c", 0.0228, 0.25, 0.0097], ["P", "4c", 0.0797, 0.25, 0.2358], ["P", "4c", 0.208, 0.25, 0.6789], ["P", "4c", 0.4683, 0.25, 0.965], ["P", "8d", 0.048, 0.137, 0.7428], ["P", "8d", 0.2301, 0.1366, 0.16], ["S", "4c", 0.1651, 0.25, 0.5357], ["S", "4c", 0.4315, 0.25, 0.3595], ["S", "8d", 0.0634, 0.5868, 0.3724], ["S", "8d", 0.1475, 0.0875, 0.0318]]}}, "notes_on_the_results": {"notes": ["Relaxed P₄S₃: space group Pnma, 56 atoms in the primitive cell, 24.96 Å³ per atom, 2.09 g/cm³", "Neighbours: P1 and P4 have 3 S at 2.12 Å. P2, P3, P5 and P6 have 1 S at 2.10 to 2.11 Å and 2 P at 2.25 to 2.26 Å. S1, S2, S3 and S4 have 2 P at 2.10 to 2.12 Å (103° apart).", "The strongest bonds, judged by their lengths, form separate P₄S₃ groups, and the shortest contact between those is P–S at 3.57 Å.", "DFT ends in this structure from the starting structure.", "Formation energy: −0.142 eV per atom, from black P (space group Cmce; measured enthalpies usually start from red P or else from white P, which lies higher) and orthorhombic S₈ (space group Fddd).", "Magnetism: no moments survive from a start with parallel spins.", "Band gap (OFR2): 2.50 eV, indirect, from the zone-boundary point k = (0, 0.5, 0) to a point near k = (0, 0.28, 0). At their nearest, the two edges' k-points lie 0.15 Å⁻¹ apart. The least direct gap is 2.51 eV, at a point near k = (0, 0.38, 0). Here k is in the reciprocal axes of the conventional cell."]}, "run_times": {"this_calculation": ["The learned potential PET-MAD, first guess at the structure, which DFT may not use (56 atoms): 13 s on 4 vCPUs (Intel Xeon).", "VASP, OFR2 single point, 2 runs (56 atoms, 4 k-points, spin-polarised, light settings): 18 to 22 min each on 16 vCPUs (AMD EPYC).", "The learned potential PET-OMat, finite-difference Hessian to precondition DFT's relaxation, 4 runs (56 atoms): 11 to 21 s each on 4 vCPUs, summing to 59 s.", "VASP, OFR2 relaxation, with its SCF unconverged (56 atoms, 4 k-points): 2.7 h on 16 vCPUs (Intel Xeon).", "VASP, check of an input that wasn't run, unfinished: 3 s on 16 vCPUs (AMD EPYC).", "VASP, OFR2 relaxation, unfinished (56 atoms, 4 k-points): 6.0 h on 16 vCPUs (AMD EPYC).", "VASP, OFR2 relaxation, 2 runs (56 atoms, 4 k-points, 6 steps): 55 to 91 min each on 16 vCPUs (AMD EPYC).", "VASP, OFR2 relaxation (56 atoms, 3×3×3 k-mesh, 4 steps): 39 min on 32 vCPUs (AMD EPYC).", "VASP, OFR2 single point with band energies (56 atoms, 8 k-points, bands at 57 k-points): 55 min on 16 vCPUs (AMD EPYC).", "Together these used 224 vCPU-hours."]}}